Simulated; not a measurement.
{"material": "amorphous HfO₂ on Si", "family": "amorphous oxides melted in DFT on cubic channels", "design": {"channel": "Si", "host": "Hf", "guest": null, "share": 0.5, "nitrogen": 0}, "what": "one periodic stack of amorphous HfO₂ and Si(001), with two interfaces", "formula": "Hf37O90Si88", "method": "A stack is periodic, with two abrupt interfaces on Si(001), and has no native oxide, interlayer, hydrogen or fixed charge. The insulator has just enough extra anions to take the electrons of the faces' cut bonds. The insulator was first melted and quenched between the faces by the learned potential PET-MAD. It was melted again by Langevin dynamics in r²SCAN (420 eV, Γ point, steps of 3 fs, every mass set to 25 u), for 3.6 ps at 4500 K, and cooled over 8.1 ps. The channel was held as the potential had left it, and its outer three planes were freed below 1100 K. Then r²SCAN relaxed it for up to about eight steps at one k-point, with the channel's inner planes held, and lined up the two sides by the potentials at their atoms. The insulator's edges are medians over 6 cells of the glass alone, which PET-MAD quenched and r²SCAN relaxed. They are from PBE0 with 1/ε∞ of exact exchange, in one snapshot of PET-MAD's zero-point and 300 K vibrations. The channel's edges are HSE06's at r²SCAN's lattice, with the valence edge raised as spin–orbit coupling raises r²SCAN's. The code is our DFT code, but for the channel's lattice and spin–orbit shift and the glass's ε∞, which are VASP's.", "check_against_measurements": {"summary": "This method failed its check, on eight pairs whose measured values were already known, all by internal photoemission in one group. The insulator's conduction edge over the channel's valence edge was 0.46 eV off about its mean miss (root mean square), where 0.35 was asked. The same stacks gave about 0.6 without the DFT melt, and one value for every pair would give 0.22. The edge lay 0.4 eV too low on silicon, on average, with ZrO₂'s 0.9 eV too low, and 0.4 eV too high on Ge and GaAs. Barriers for holes weren't scored. The channel's gap, which the barrier for electrons subtracts, is unchecked, as are the density, the permittivity and the bonds.", "properties": {}}, "caveats": ["The channel's faces keep much of the shape that the potential gave them. In trials, about three quarters of silicon's bonds to the insulator outlasted the DFT melt, and a third of Ge's and GaAs's. A silica-rich glass may melt only in part, as half or more of a silica layer's bonds outlasted it too.", "A stack has a gap if r²SCAN gives it over 0.3 eV at its one k-point. The others are averaged in, and the mean is unsound if they are the majority.", "By our own rule, a cell is partly crystallised if its cations' strongest Bragg peak is over half a perfect crystal's. Glassy ones have 0.15 to 0.4 of it, and some lie between.", "The hybrid's gaps of these glasses can miss those of real films by about 2 eV either way. Silica's is 9.9 eV against a measured 8.9 (Afanas'ev and Stesmans, 2000)."], "against_photoemission": "In this design's mean, the insulator's conduction edge over the channel's valence edge is 0.22 eV below the median of 3 series of measurements (whose values span 0.1 eV), and the barrier for holes is 0.84 eV above the median of 6 series of measurements (whose values span 0.6 eV). Without the DFT melt, the insulator's conduction edge over the channel's valence edge is 0.30 eV below the median of 3 series of measurements (whose values span 0.1 eV), and the barrier for holes is 0.92 eV above the median of 6 series of measurements (whose values span 0.6 eV).", "this_stack": {"electron_barrier_ev": 1.591, "hole_barrier_ev": 3.525, "r2scan_gap_at_one_k_point_ev": 1.208}, "mean_of_all_stacks": {"electron_barrier_ev": 1.695, "hole_barrier_ev": 3.421, "percent_with_a_gap": 100.0}, "partly_crystallised": false, "strongest_bragg_peak_of_the_cations": 0.319, "mean_atom_of_the_channel_faces": {"bonds_to_insulator_anions": 2.0, "bonds_to_insulator_cations": 0.0, "bonds_along_the_face": 0.0, "share_with_under_four_bonds": 0.0}, "largest_force_left_ev_angstrom": 0.131, "without_the_dft_melt": {"electron_barrier_ev": 1.599, "hole_barrier_ev": 3.516}, "share_of_face_bonds_that_outlasted_the_dft_melt": 0.56, "share_of_insulator_bonds_that_outlasted_it": 0.18, "oxygen_oxygen_bonds": 0, "structure_from_learned_potential": {"lattice_angstrom": [[10.88, 0.0, 0.0], [0.0, 10.88, 0.0], [0.0, 0.0, 29.664]], "sites_fractional": [["Si", 0.045, 0.0293, 0.46], ["Si", 0.2322, 0.2492, 0.4553], ["Si", 0.9767, 0.4763, 0.4575], ["Si", 0.2891, 0.7545, 0.46], ["Si", 0.4754, 0.9822, 0.4647], ["Si", 0.7898, 0.2547, 0.4633], ["Si", 0.5344, 0.5297, 0.4659], ["Si", 0.7375, 0.7442, 0.4622], ["Si", 0.1182, 0.3773, 0.4084], ["Si", 0.3779, 0.1286, 0.4162], ["Si", 0.1367, 0.8688, 0.4175], ["Si", 0.3927, 0.6206, 0.4119], ["Si", 0.6319, 0.3692, 0.4218], ["Si", 0.8891, 0.1202, 0.4132], ["Si", 0.6238, 0.8807, 0.4163], ["Si", 0.8736, 0.6291, 0.4156], ["Si", 0.9987, 0.2491, 0.3645], ["Si", 0.2534, 0.0002, 0.3688], ["Si", 0.003, 0.7516, 0.3696], ["Si", 0.2535, 0.5028, 0.3672], ["Si", 0.5049, 0.2526, 0.3705], ["Si", 0.7515, 0.0009, 0.3689], ["Si", 0.5058, 0.7548, 0.3666], ["Si", 0.7487, 0.4988, 0.3699], ["Si", 0.125, 0.125, 0.3209], ["Si", 0.375, 0.375, 0.3209], ["Si", 0.125, 0.625, 0.3209], ["Si", 0.375, 0.875, 0.3209], ["Si", 0.625, 0.125, 0.3209], ["Si", 0.875, 0.375, 0.3209], ["Si", 0.625, 0.625, 0.3209], ["Si", 0.875, 0.875, 0.3209], ["Si", 0.0, 0.0, 0.2751], ["Si", 0.25, 0.25, 0.2751], ["Si", 0.0, 0.5, 0.2751], ["Si", 0.25, 0.75, 0.2751], ["Si", 0.5, 0.0, 0.2751], ["Si", 0.75, 0.25, 0.2751], ["Si", 0.5, 0.5, 0.2751], ["Si", 0.75, 0.75, 0.2751], ["Si", 0.125, 0.375, 0.2292], ["Si", 0.375, 0.125, 0.2292], ["Si", 0.125, 0.875, 0.2292], ["Si", 0.375, 0.625, 0.2292], ["Si", 0.625, 0.375, 0.2292], ["Si", 0.875, 0.125, 0.2292], ["Si", 0.625, 0.875, 0.2292], ["Si", 0.875, 0.625, 0.2292], ["Si", 0.0, 0.25, 0.1834], ["Si", 0.25, 0.0, 0.1834], ["Si", 0.0, 0.75, 0.1834], ["Si", 0.25, 0.5, 0.1834], ["Si", 0.5, 0.25, 0.1834], ["Si", 0.75, 0.0, 0.1834], ["Si", 0.5, 0.75, 0.1834], ["Si", 0.75, 0.5, 0.1834], ["Si", 0.125, 0.125, 0.1375], ["Si", 0.375, 0.375, 0.1375], ["Si", 0.125, 0.625, 0.1375], ["Si", 0.375, 0.875, 0.1375], ["Si", 0.625, 0.125, 0.1375], ["Si", 0.875, 0.375, 0.1375], ["Si", 0.625, 0.625, 0.1375], ["Si", 0.875, 0.875, 0.1375], ["Si", 0.998, 0.9997, 0.0925], ["Si", 0.2517, 0.2524, 0.0894], ["Si", 0.9979, 0.4985, 0.0937], ["Si", 0.2477, 0.7532, 0.0908], ["Si", 0.4971, 0.0024, 0.0888], ["Si", 0.7524, 0.2519, 0.0925], ["Si", 0.5005, 0.4979, 0.0919], ["Si", 0.7525, 0.7516, 0.091], ["Si", 0.1189, 0.381, 0.0463], ["Si", 0.3757, 0.1325, 0.0392], ["Si", 0.118, 0.8785, 0.0447], ["Si", 0.3744, 0.6232, 0.0472], ["Si", 0.6337, 0.3792, 0.0464], ["Si", 0.8782, 0.1281, 0.0476], ["Si", 0.6297, 0.8767, 0.0441], ["Si", 0.8824, 0.623, 0.0469], ["Si", 0.014, 0.2366, 0.0006], ["Si", 0.2169, 0.0242, 0.9989], ["Si", 0.0194, 0.7271, 0.9989], ["Si", 0.2254, 0.5247, 0.0017], ["Si", 0.5386, 0.2406, 0.9981], ["Si", 0.7403, 0.0243, 0.001], ["Si", 0.5175, 0.7295, 0.0031], ["Si", 0.7338, 0.5285, 0.0007], ["Hf", 0.8684, 0.5242, 0.6382], ["O", 0.2671, 0.5906, 0.5814], ["Hf", 0.672, 0.7459, 0.7892], ["O", 0.8435, 0.4375, 0.7937], ["O", 0.9534, 0.1184, 0.6933], ["O", 0.1673, 0.0091, 0.6963], ["Hf", 0.1974, 0.0056, 0.7605], ["Hf", 0.7599, 0.2506, 0.8105], ["O", 0.9269, 0.5429, 0.8797], ["O", 0.5521, 0.3062, 0.9497], ["O", 0.6218, 0.6253, 0.9929], ["O", 0.7018, 0.9589, 0.5917], ["O", 0.6815, 0.8054, 0.9197], ["O", 0.9162, 0.1127, 0.5957], ["O", 0.8599, 0.1041, 0.857], ["Hf", 0.0468, 0.8277, 0.8314], ["O", 0.3815, 0.4118, 0.7726], ["O", 0.1851, 0.1069, 0.6207], ["Hf", 0.5233, 0.9369, 0.5737], ["O", 0.3651, 0.88, 0.6997], ["O", 0.9671, 0.3217, 0.852], ["Hf", 0.2533, 0.4903, 0.723], ["O", 0.4661, 0.3433, 0.6864], ["O", 0.4115, 0.3862, 0.8687], ["O", 0.1541, 0.1988, 0.8822], ["O", 0.608, 0.0765, 0.8843], ["O", 0.0136, 0.6101, 0.6174], ["Hf", 0.7751, 0.8547, 0.6441], ["O", 0.9114, 0.1968, 0.7739], ["Hf", 0.5263, 0.0297, 0.806], ["O", 0.1936, 0.2941, 0.6958], ["Hf", 0.8508, 0.0149, 0.7426], ["O", 0.785, 0.5153, 0.9482], ["O", 0.369, 0.8374, 0.5945], ["O", 0.1411, 0.1395, 0.474], ["Hf", 0.5372, 0.9696, 0.696], ["O", 0.2727, 0.3427, 0.4954], ["O", 0.3805, 0.6343, 0.8892], ["Hf", 0.8519, 0.9524, 0.546], ["O", 0.5877, 0.8138, 0.6597], ["O", 0.2439, 0.4852, 0.6559], ["O", 0.413, 0.6288, 0.7097], ["Hf", 0.2916, 0.9547, 0.6424], ["Hf", 0.0001, 0.7391, 0.7313], ["O", 0.4798, 0.1068, 0.7409], ["O", 0.7135, 0.3184, 0.8754], ["O", 0.8228, 0.828, 0.7654], ["O", 0.2616, 0.6133, 0.7801], ["O", 0.3589, 0.195, 0.9236], ["O", 0.7729, 0.1807, 0.5126], ["O", 0.3998, 0.1182, 0.8449], ["O", 0.9957, 0.6676, 0.798], ["O", 0.5065, 0.5631, 0.6143], ["Hf", 0.0193, 0.4892, 0.8186], ["O", 0.9331, 0.8785, 0.6892], ["O", 0.644, 0.6311, 0.4758], ["O", 0.6809, 0.4714, 0.6687], ["O", 0.6251, 0.1184, 0.9959], ["Hf", 0.4299, 0.6591, 0.5572], ["O", 0.8024, 0.0059, 0.9519], ["O", 0.8822, 0.3694, 0.4777], ["Hf", 0.8632, 0.3808, 0.9057], ["O", 0.9358, 0.7456, 0.9548], ["Hf", 0.2766, 0.7624, 0.9221], ["Hf", 0.2004, 0.4788, 0.5312], ["O", 0.8937, 0.61, 0.7087], ["O", 0.1474, 0.1777, 0.7783], ["O", 0.4518, 0.7642, 0.9556], ["Hf", 0.8078, 0.2476, 0.5748], ["O", 0.6867, 0.6572, 0.8528], ["O", 0.5158, 0.0256, 0.5154], ["O", 0.0047, 0.9796, 0.7839], ["O", 0.0935, 0.4324, 0.759], ["O", 0.2438, 0.9487, 0.9508], ["O", 0.6572, 0.6135, 0.7408], ["O", 0.3793, 0.8788, 0.884], ["O", 0.1544, 0.6554, 0.9807], ["O", 0.8444, 0.418, 0.5863], ["O", 0.951, 0.2986, 0.9562], ["O", 0.1475, 0.654, 0.7034], ["O", 0.7111, 0.0707, 0.7836], ["Hf", 0.3591, 0.5349, 0.8285], ["O", 0.5686, 0.2347, 0.8141], ["Hf", 0.7562, 0.9746, 0.8887], ["O", 0.141, 0.7486, 0.8798], ["O", 0.2804, 0.6718, 0.506], ["Hf", 0.8237, 0.6877, 0.9042], ["Hf", 0.5261, 0.2406, 0.886], ["O", 0.8859, 0.8345, 0.8667], ["Hf", 0.5358, 0.3732, 0.6262], ["O", 0.9115, 0.3841, 0.6893], ["Hf", 0.5744, 0.6336, 0.6736], ["Hf", 0.2834, 0.0505, 0.8886], ["Hf", 0.7803, 0.4713, 0.7316], ["Hf", 0.5019, 0.2888, 0.7481], ["O", 0.6171, 0.8835, 0.8383], ["O", 0.1438, 0.8462, 0.6333], ["O", 0.6824, 0.3175, 0.7477], ["O", 0.5637, 0.7756, 0.5506], ["Hf", 0.0309, 0.1452, 0.8318], ["O", 0.1625, 0.8215, 0.7691], ["O", 0.3566, 0.9412, 0.789], ["O", 0.1296, 0.3727, 0.5785], ["O", 0.3872, 0.3104, 0.5979], ["O", 0.6536, 0.2477, 0.6062], ["O", 0.1885, 0.4669, 0.853], ["O", 0.3767, 0.8709, 0.4755], ["Hf", 0.3613, 0.7654, 0.7577], ["Hf", 0.5327, 0.7567, 0.8815], ["O", 0.4728, 0.6896, 0.8113], ["O", 0.4729, 0.5159, 0.5164], ["Hf", 0.2561, 0.3443, 0.9017], ["O", 0.1385, 0.9889, 0.8502], ["O", 0.7579, 0.6749, 0.6371], ["Hf", 0.0313, 0.2721, 0.724], ["O", 0.9218, 0.8795, 0.6011], ["O", 0.7914, 0.8209, 0.5055], ["O", 0.0503, 0.5291, 0.501], ["O", 0.119, 0.1349, 0.9854], ["O", 0.7217, 0.992, 0.691], ["Hf", 0.1735, 0.6573, 0.6341], ["O", 0.9938, 0.9877, 0.5087], ["Hf", 0.0254, 0.0115, 0.6423], ["O", 0.554, 0.8598, 0.7542], ["O", 0.4662, 0.0314, 0.636], ["O", 0.2555, 0.4456, 0.9568], ["Hf", 0.2282, 0.3025, 0.6262]]}, "structure_after_r2scan_melt": {"lattice_angstrom": [[10.88, 0.0, 0.0], [0.0, 10.88, 0.0], [0.0, 0.0, 29.664]], "sites_fractional": [["Si", 0.0306, 0.0245, 0.4553], ["Si", 0.2327, 0.2392, 0.4556], ["Si", 0.9865, 0.4858, 0.4507], ["Si", 0.277, 0.771, 0.469], ["Si", 0.4755, 0.9842, 0.4585], ["Si", 0.7972, 0.2691, 0.4599], ["Si", 0.5327, 0.5272, 0.4601], ["Si", 0.742, 0.737, 0.4586], ["Si", 0.1282, 0.3752, 0.4091], ["Si", 0.3778, 0.1281, 0.4133], ["Si", 0.1348, 0.8689, 0.4173], ["Si", 0.3807, 0.6273, 0.4181], ["Si", 0.6307, 0.3687, 0.4192], ["Si", 0.8878, 0.1272, 0.4103], ["Si", 0.6295, 0.8842, 0.4163], ["Si", 0.8737, 0.6279, 0.4093], ["Si", 0.0047, 0.2536, 0.3639], ["Si", 0.2516, 0.0018, 0.3684], ["Si", 0.0065, 0.7533, 0.3673], ["Si", 0.2536, 0.5031, 0.3672], ["Si", 0.5059, 0.2532, 0.3687], ["Si", 0.7517, 0.0047, 0.3677], ["Si", 0.5018, 0.7576, 0.3695], ["Si", 0.7469, 0.4971, 0.3679], ["Si", 0.125, 0.125, 0.3209], ["Si", 0.375, 0.375, 0.3209], ["Si", 0.125, 0.625, 0.3209], ["Si", 0.375, 0.875, 0.3209], ["Si", 0.625, 0.125, 0.3209], ["Si", 0.875, 0.375, 0.3209], ["Si", 0.625, 0.625, 0.3209], ["Si", 0.875, 0.875, 0.3209], ["Si", 0.0, 0.0, 0.2751], ["Si", 0.25, 0.25, 0.2751], ["Si", 0.0, 0.5, 0.2751], ["Si", 0.25, 0.75, 0.2751], ["Si", 0.5, 0.0, 0.2751], ["Si", 0.75, 0.25, 0.2751], ["Si", 0.5, 0.5, 0.2751], ["Si", 0.75, 0.75, 0.2751], ["Si", 0.125, 0.375, 0.2292], ["Si", 0.375, 0.125, 0.2292], ["Si", 0.125, 0.875, 0.2292], ["Si", 0.375, 0.625, 0.2292], ["Si", 0.625, 0.375, 0.2292], ["Si", 0.875, 0.125, 0.2292], ["Si", 0.625, 0.875, 0.2292], ["Si", 0.875, 0.625, 0.2292], ["Si", 0.0, 0.25, 0.1834], ["Si", 0.25, 0.0, 0.1834], ["Si", 0.0, 0.75, 0.1834], ["Si", 0.25, 0.5, 0.1834], ["Si", 0.5, 0.25, 0.1834], ["Si", 0.75, 0.0, 0.1834], ["Si", 0.5, 0.75, 0.1834], ["Si", 0.75, 0.5, 0.1834], ["Si", 0.125, 0.125, 0.1375], ["Si", 0.375, 0.375, 0.1375], ["Si", 0.125, 0.625, 0.1375], ["Si", 0.375, 0.875, 0.1375], ["Si", 0.625, 0.125, 0.1375], ["Si", 0.875, 0.375, 0.1375], ["Si", 0.625, 0.625, 0.1375], ["Si", 0.875, 0.875, 0.1375], ["Si", 0.0008, 0.9968, 0.0924], ["Si", 0.2532, 0.2504, 0.0894], ["Si", 0.9995, 0.495, 0.0921], ["Si", 0.2507, 0.7482, 0.091], ["Si", 0.5057, 0.9941, 0.0891], ["Si", 0.7498, 0.2546, 0.0922], ["Si", 0.4962, 0.4953, 0.0927], ["Si", 0.7519, 0.7503, 0.0911], ["Si", 0.1227, 0.3755, 0.0424], ["Si", 0.3768, 0.1143, 0.045], ["Si", 0.1153, 0.8706, 0.0443], ["Si", 0.3773, 0.6207, 0.0443], ["Si", 0.6214, 0.3734, 0.0472], ["Si", 0.8784, 0.1269, 0.0476], ["Si", 0.6321, 0.8677, 0.0398], ["Si", 0.875, 0.6164, 0.0474], ["Si", 0.0196, 0.221, 0.9985], ["Si", 0.2236, 0.0121, 0.002], ["Si", 0.0093, 0.7173, 0.9986], ["Si", 0.2257, 0.5224, 0.9976], ["Si", 0.5319, 0.2138, 0.0036], ["Si", 0.7497, 0.018, 0.9997], ["Si", 0.5223, 0.7185, 0.9972], ["Si", 0.7295, 0.5155, 0.0019], ["Hf", 0.7743, 0.7951, 0.5729], ["O", 0.7978, 0.775, 0.5069], ["Hf", 0.7922, 0.5545, 0.8086], ["O", 0.8453, 0.4407, 0.753], ["O", 0.1306, 0.3401, 0.8346], ["O", 0.0815, 0.2257, 0.5677], ["Hf", 0.2064, 0.1651, 0.8297], ["Hf", 0.7412, 0.0792, 0.6455], ["O", 0.7915, 0.4459, 0.959], ["O", 0.2779, 0.4652, 0.9506], ["O", 0.6343, 0.6247, 0.9808], ["O", 0.3613, 0.9215, 0.5971], ["O", 0.9264, 0.7417, 0.9528], ["O", 0.5365, 0.4441, 0.6766], ["O", 0.2779, 0.2157, 0.891], ["Hf", 0.8077, 0.8716, 0.7882], ["O", 0.5962, 0.7236, 0.7014], ["O", 0.7936, 0.1978, 0.5095], ["Hf", 0.5434, 0.5315, 0.5744], ["O", 0.6545, 0.8483, 0.9068], ["O", 0.8303, 0.992, 0.9527], ["Hf", 0.057, 0.6202, 0.8654], ["O", 0.3912, 0.7583, 0.7495], ["O", 0.6149, 0.9135, 0.7833], ["O", 0.8799, 0.3784, 0.8354], ["O", 0.8234, 0.7079, 0.7558], ["O", 0.7023, 0.6282, 0.5831], ["Hf", 0.007, 0.8869, 0.6369], ["O", 0.61, 0.9823, 0.6754], ["Hf", 0.2684, 0.2695, 0.7288], ["O", 0.0585, 0.5606, 0.4897], ["Hf", 0.2207, 0.7934, 0.7137], ["O", 0.0545, 0.0655, 0.8653], ["O", 0.276, 0.3026, 0.5031], ["O", 0.3479, 0.1548, 0.5941], ["Hf", 0.512, 0.2889, 0.6367], ["O", 0.1701, 0.5971, 0.5995], ["O", 0.4239, 0.5663, 0.7942], ["Hf", 0.5025, 0.0155, 0.5677], ["O", 0.6907, 0.2497, 0.6713], ["O", 0.1047, 0.0303, 0.6167], ["O", 0.3836, 0.4113, 0.7367], ["Hf", 0.5307, 0.8833, 0.7216], ["Hf", 0.3297, 0.7094, 0.8161], ["O", 0.3861, 0.1956, 0.6798], ["O", 0.6612, 0.4216, 0.8313], ["O", 0.0611, 0.4675, 0.9043], ["O", 0.3504, 0.2343, 0.7916], ["O", 0.4894, 0.2619, 0.9541], ["O", 0.6466, 0.3845, 0.5936], ["O", 0.427, 0.3759, 0.8632], ["O", 0.7918, 0.9851, 0.8507], ["O", 0.9324, 0.5081, 0.5709], ["Hf", 0.9771, 0.0639, 0.7353], ["O", 0.2574, 0.9909, 0.8215], ["O", 0.6364, 0.6342, 0.4686], ["O", 0.8171, 0.9714, 0.7321], ["O", 0.6399, 0.1155, 0.9871], ["Hf", 0.0388, 0.2311, 0.6363], ["O", 0.4544, 0.0149, 0.8961], ["O", 0.8932, 0.3817, 0.4725], ["Hf", 0.8861, 0.3914, 0.907], ["O", 0.9817, 0.9414, 0.7881], ["Hf", 0.3582, 0.8597, 0.9109], ["Hf", 0.2608, 0.3012, 0.5699], ["O", 0.114, 0.1854, 0.768], ["O", 0.6157, 0.5245, 0.7554], ["O", 0.6184, 0.2773, 0.7648], ["Hf", 0.8196, 0.4246, 0.611], ["O", 0.7967, 0.2262, 0.8881], ["O", 0.5946, 0.1377, 0.6038], ["O", 0.5925, 0.1476, 0.8476], ["O", 0.8544, 0.576, 0.8819], ["O", 0.2598, 0.9483, 0.9549], ["O", 0.1734, 0.7718, 0.7825], ["O", 0.4437, 0.7547, 0.9524], ["O", 0.1271, 0.6318, 0.9835], ["O", 0.862, 0.2391, 0.6022], ["O", 0.9656, 0.2431, 0.9464], ["O", 0.9686, 0.7926, 0.8652], ["O", 0.3465, 0.9304, 0.6963], ["Hf", 0.0054, 0.3621, 0.7827], ["O", 0.0714, 0.9147, 0.7054], ["Hf", 0.7383, 0.2505, 0.8189], ["O", 0.9938, 0.5615, 0.8082], ["O", 0.2272, 0.737, 0.5223], ["Hf", 0.1061, 0.8987, 0.8339], ["Hf", 0.4861, 0.3875, 0.7977], ["O", 0.2136, 0.7832, 0.8738], ["Hf", 0.2892, 0.7466, 0.59], ["O", 0.976, 0.7799, 0.5796], ["Hf", 0.8117, 0.683, 0.6907], ["Hf", 0.4634, 0.2052, 0.8939], ["Hf", 0.6933, 0.3924, 0.7155], ["Hf", 0.2767, 0.044, 0.6479], ["O", 0.8821, 0.2062, 0.7754], ["O", 0.8217, 0.8222, 0.6468], ["O", 0.9184, 0.1086, 0.6726], ["O", 0.1571, 0.1561, 0.685], ["Hf", 0.8955, 0.0834, 0.9004], ["O", 0.741, 0.7284, 0.8334], ["O", 0.4512, 0.8105, 0.8504], ["O", 0.9649, 0.3955, 0.6558], ["O", 0.1334, 0.1323, 0.4682], ["O", 0.4112, 0.3958, 0.5936], ["O", 0.1853, 0.3604, 0.6319], ["O", 0.3825, 0.877, 0.4795], ["Hf", 0.5929, 0.9432, 0.855], ["Hf", 0.8083, 0.756, 0.8997], ["O", 0.2364, 0.5669, 0.8519], ["O", 0.4892, 0.5042, 0.5117], ["Hf", 0.2462, 0.4086, 0.8882], ["O", 0.1264, 0.4009, 0.7271], ["O", 0.435, 0.6578, 0.6029], ["Hf", 0.1176, 0.5145, 0.6672], ["O", 0.8504, 0.9953, 0.5911], ["O", 0.5127, 0.0597, 0.5043], ["O", 0.9725, 0.9956, 0.5049], ["O", 0.1247, 0.1177, 0.9874], ["O", 0.9954, 0.6503, 0.6778], ["Hf", 0.4616, 0.5817, 0.7228], ["O", 0.6222, 0.8886, 0.5732], ["Hf", 0.0483, 0.6289, 0.5505], ["O", 0.765, 0.5204, 0.6681], ["O", 0.1848, 0.8121, 0.6425], ["O", 0.2634, 0.615, 0.6955], ["Hf", 0.9203, 0.1227, 0.5482]]}, "structure_after_r2scan": {"lattice_angstrom": [[10.88, 0.0, 0.0], [0.0, 10.88, 0.0], [0.0, 0.0, 29.664]], "sites_fractional": [["Si", 0.0262, 0.0311, 0.4564], ["Si", 0.2323, 0.2403, 0.4562], ["Si", 0.9889, 0.4891, 0.4503], ["Si", 0.2709, 0.7764, 0.4686], ["Si", 0.474, 0.9869, 0.4576], ["Si", 0.7948, 0.2746, 0.4598], ["Si", 0.5313, 0.532, 0.4605], ["Si", 0.7454, 0.7355, 0.4596], ["Si", 0.1301, 0.378, 0.409], ["Si", 0.3726, 0.1278, 0.4119], ["Si", 0.1284, 0.8735, 0.4179], ["Si", 0.3756, 0.6311, 0.4187], ["Si", 0.63, 0.3736, 0.4189], ["Si", 0.8822, 0.1304, 0.4103], ["Si", 0.6297, 0.881, 0.4169], ["Si", 0.8745, 0.6293, 0.4097], ["Si", 0.0042, 0.2532, 0.3642], ["Si", 0.2484, 0.9984, 0.3674], ["Si", 0.0044, 0.754, 0.3675], ["Si", 0.2569, 0.5075, 0.3676], ["Si", 0.5043, 0.2527, 0.3687], ["Si", 0.7507, 0.0025, 0.3677], ["Si", 0.5021, 0.754, 0.3693], ["Si", 0.7475, 0.4981, 0.3672], ["Si", 0.125, 0.125, 0.3209], ["Si", 0.375, 0.375, 0.3209], ["Si", 0.125, 0.625, 0.3209], ["Si", 0.375, 0.875, 0.3209], ["Si", 0.625, 0.125, 0.3209], ["Si", 0.875, 0.375, 0.3209], ["Si", 0.625, 0.625, 0.3209], ["Si", 0.875, 0.875, 0.3209], ["Si", 0.0, 0.0, 0.2751], ["Si", 0.25, 0.25, 0.2751], ["Si", 0.0, 0.5, 0.2751], ["Si", 0.25, 0.75, 0.2751], ["Si", 0.5, 0.0, 0.2751], ["Si", 0.75, 0.25, 0.2751], ["Si", 0.5, 0.5, 0.2751], ["Si", 0.75, 0.75, 0.2751], ["Si", 0.125, 0.375, 0.2292], ["Si", 0.375, 0.125, 0.2292], ["Si", 0.125, 0.875, 0.2292], ["Si", 0.375, 0.625, 0.2292], ["Si", 0.625, 0.375, 0.2292], ["Si", 0.875, 0.125, 0.2292], ["Si", 0.625, 0.875, 0.2292], ["Si", 0.875, 0.625, 0.2292], ["Si", 0.0, 0.25, 0.1834], ["Si", 0.25, 0.0, 0.1834], ["Si", 0.0, 0.75, 0.1834], ["Si", 0.25, 0.5, 0.1834], ["Si", 0.5, 0.25, 0.1834], ["Si", 0.75, 0.0, 0.1834], ["Si", 0.5, 0.75, 0.1834], ["Si", 0.75, 0.5, 0.1834], ["Si", 0.125, 0.125, 0.1375], ["Si", 0.375, 0.375, 0.1375], ["Si", 0.125, 0.625, 0.1375], ["Si", 0.375, 0.875, 0.1375], ["Si", 0.625, 0.125, 0.1375], ["Si", 0.875, 0.375, 0.1375], ["Si", 0.625, 0.625, 0.1375], ["Si", 0.875, 0.875, 0.1375], ["Si", 0.9989, 0.998, 0.092], ["Si", 0.2511, 0.2508, 0.0892], ["Si", 0.0001, 0.4952, 0.0914], ["Si", 0.2491, 0.7507, 0.0902], ["Si", 0.5023, 0.995, 0.0896], ["Si", 0.7506, 0.2522, 0.0922], ["Si", 0.4965, 0.4976, 0.0919], ["Si", 0.7507, 0.7507, 0.0908], ["Si", 0.1215, 0.3755, 0.0415], ["Si", 0.3746, 0.1186, 0.0434], ["Si", 0.113, 0.8681, 0.0441], ["Si", 0.3728, 0.62, 0.0448], ["Si", 0.6209, 0.3717, 0.0462], ["Si", 0.8761, 0.1272, 0.0473], ["Si", 0.6287, 0.8698, 0.0408], ["Si", 0.8712, 0.6172, 0.0471], ["Si", 0.0153, 0.2242, 0.9977], ["Si", 0.2188, 0.0144, 0.0019], ["Si", 0.0052, 0.7183, 0.9981], ["Si", 0.2253, 0.5235, 0.9972], ["Si", 0.5304, 0.2185, 0.0012], ["Si", 0.7448, 0.0195, 0.9997], ["Si", 0.5189, 0.7178, 0.9988], ["Si", 0.7251, 0.5154, 0.0018], ["Hf", 0.7734, 0.8042, 0.5737], ["O", 0.809, 0.7704, 0.508], ["Hf", 0.7871, 0.5598, 0.8094], ["O", 0.8394, 0.4452, 0.7538], ["O", 0.1254, 0.3441, 0.8346], ["O", 0.0754, 0.2384, 0.5672], ["Hf", 0.2003, 0.1688, 0.829], ["Hf", 0.7365, 0.0885, 0.646], ["O", 0.7872, 0.4491, 0.9583], ["O", 0.2784, 0.4665, 0.9502], ["O", 0.6285, 0.6212, 0.982], ["O", 0.3588, 0.9303, 0.5962], ["O", 0.9252, 0.7461, 0.9525], ["O", 0.5326, 0.4525, 0.6759], ["O", 0.2724, 0.2183, 0.8901], ["Hf", 0.8036, 0.8744, 0.7892], ["O", 0.5945, 0.7318, 0.7012], ["O", 0.7888, 0.2052, 0.509], ["Hf", 0.5393, 0.5411, 0.5741], ["O", 0.6493, 0.8498, 0.9075], ["O", 0.8272, 0.9941, 0.9531], ["Hf", 0.0526, 0.6226, 0.865], ["O", 0.3905, 0.7654, 0.7493], ["O", 0.6105, 0.9186, 0.7847], ["O", 0.8759, 0.3838, 0.836], ["O", 0.8229, 0.7098, 0.7566], ["O", 0.6957, 0.6414, 0.5848], ["Hf", 0.004, 0.9008, 0.6369], ["O", 0.6051, 0.9944, 0.6763], ["Hf", 0.2649, 0.2754, 0.7279], ["O", 0.0618, 0.5626, 0.4899], ["Hf", 0.2182, 0.8026, 0.7138], ["O", 0.0499, 0.0687, 0.8656], ["O", 0.2789, 0.301, 0.5036], ["O", 0.3477, 0.1638, 0.5927], ["Hf", 0.5098, 0.2966, 0.636], ["O", 0.1621, 0.6023, 0.5984], ["O", 0.4187, 0.5709, 0.7941], ["Hf", 0.4988, 0.0258, 0.5666], ["O", 0.6839, 0.2567, 0.6713], ["O", 0.1049, 0.0439, 0.6155], ["O", 0.3807, 0.4165, 0.7365], ["Hf", 0.5296, 0.891, 0.7224], ["Hf", 0.3261, 0.7126, 0.8163], ["O", 0.3854, 0.203, 0.6786], ["O", 0.6543, 0.4269, 0.8317], ["O", 0.0562, 0.4709, 0.9052], ["O", 0.3434, 0.2383, 0.7901], ["O", 0.4881, 0.2705, 0.9519], ["O", 0.6413, 0.3954, 0.5941], ["O", 0.4202, 0.3775, 0.8625], ["O", 0.7885, 0.9825, 0.8529], ["O", 0.9215, 0.5195, 0.5704], ["Hf", 0.9694, 0.068, 0.7363], ["O", 0.2568, 0.9969, 0.8231], ["O", 0.6395, 0.6332, 0.4705], ["O", 0.8074, 0.9757, 0.7336], ["O", 0.6363, 0.1179, 0.9857], ["Hf", 0.0359, 0.2364, 0.6363], ["O", 0.4534, 0.0178, 0.8979], ["O", 0.892, 0.3872, 0.4712], ["Hf", 0.8849, 0.395, 0.9071], ["O", 0.9776, 0.9471, 0.7891], ["Hf", 0.3547, 0.8617, 0.9119], ["Hf", 0.2587, 0.3095, 0.5697], ["O", 0.1084, 0.1913, 0.768], ["O", 0.6125, 0.5305, 0.7556], ["O", 0.6137, 0.2842, 0.7648], ["Hf", 0.816, 0.4306, 0.6117], ["O", 0.7932, 0.2296, 0.8865], ["O", 0.5951, 0.1456, 0.6028], ["O", 0.5906, 0.1515, 0.8469], ["O", 0.8513, 0.5811, 0.8817], ["O", 0.255, 0.9539, 0.9538], ["O", 0.1718, 0.7797, 0.7831], ["O", 0.4396, 0.7582, 0.9545], ["O", 0.1239, 0.6313, 0.983], ["O", 0.857, 0.2449, 0.6032], ["O", 0.9613, 0.2453, 0.9452], ["O", 0.9667, 0.7949, 0.8634], ["O", 0.3445, 0.9406, 0.6974], ["Hf", 0.0029, 0.3675, 0.7818], ["O", 0.064, 0.9187, 0.7046], ["Hf", 0.7342, 0.2593, 0.8182], ["O", 0.9918, 0.5634, 0.8074], ["O", 0.2237, 0.7452, 0.5223], ["Hf", 0.1044, 0.9033, 0.8344], ["Hf", 0.4797, 0.3933, 0.7975], ["O", 0.2092, 0.7843, 0.8749], ["Hf", 0.2837, 0.7582, 0.589], ["O", 0.9775, 0.7911, 0.5801], ["Hf", 0.8088, 0.69, 0.6905], ["Hf", 0.4588, 0.2068, 0.8926], ["Hf", 0.6893, 0.3989, 0.7158], ["Hf", 0.2781, 0.0542, 0.6467], ["O", 0.8782, 0.2101, 0.7751], ["O", 0.8219, 0.8294, 0.6469], ["O", 0.9157, 0.1098, 0.672], ["O", 0.1553, 0.1614, 0.6854], ["Hf", 0.8905, 0.0853, 0.9004], ["O", 0.7347, 0.7335, 0.8339], ["O", 0.4467, 0.8136, 0.8505], ["O", 0.9634, 0.3996, 0.6561], ["O", 0.1296, 0.1361, 0.4696], ["O", 0.4073, 0.4038, 0.5933], ["O", 0.185, 0.3621, 0.6329], ["O", 0.3788, 0.8805, 0.4785], ["Hf", 0.5892, 0.9464, 0.8559], ["Hf", 0.806, 0.7619, 0.8993], ["O", 0.2321, 0.5689, 0.8518], ["O", 0.4882, 0.5055, 0.5123], ["Hf", 0.2405, 0.4115, 0.8881], ["O", 0.124, 0.4108, 0.727], ["O", 0.4276, 0.6671, 0.6004], ["Hf", 0.1149, 0.5208, 0.6664], ["O", 0.8469, 0.0055, 0.5919], ["O", 0.5126, 0.0634, 0.5028], ["O", 0.9687, 0.0031, 0.5061], ["O", 0.1207, 0.1214, 0.9876], ["O", 0.9917, 0.6552, 0.679], ["Hf", 0.457, 0.589, 0.7222], ["O", 0.6207, 0.8983, 0.5706], ["Hf", 0.0398, 0.6377, 0.5497], ["O", 0.7635, 0.5254, 0.6683], ["O", 0.1822, 0.8232, 0.6423], ["O", 0.2626, 0.6259, 0.6943], ["Hf", 0.9161, 0.1345, 0.5481]]}, "definitions": "The barrier for holes is the channel's valence edge less the insulator's, and that for electrons is the insulator's conduction edge less the channel's. By our own rule, the glass's valence edge passes over one filled level for every 20 anions, which in oxides usually puts it 0.2 to 0.7 eV under the highest, and with nitrogen can put it further. Its conduction edge passes over up to as many empty levels that are spread over fewer than ten atoms.", "run_times": ["r²SCAN and HSE06 on the channel's crystal in our DFT code (8 atoms): 26 s on 16 vCPUs (Intel Xeon).", "melt, quench and vibrations of the glass with PET-MAD, 6 runs (99 atoms): 858 to 1,550 s each on 4 vCPUs (AMD EPYC, Intel Xeon).", "r²SCAN relaxation of the glass in our DFT code, 6 runs (99 atoms): 121 to 575 s each on 16 vCPUs (AMD EPYC, Intel Xeon).", "levels of the glass in our DFT code, once with HSE06 and twice with dielectric-dependent PBE0, 6 runs (99 atoms): 457 to 883 s each on 16 vCPUs (AMD EPYC, Intel Xeon).", "melt and quench of the insulator on the channel with PET-MAD, 10 runs (215 atoms): 598 to 1,640 s each on 16 vCPUs (AMD EPYC, Intel Xeon).", "r²SCAN dynamics of the stack in our DFT code, 390 runs (215 atoms): 510 to 4,193 s each on 16 vCPUs (AMD EPYC, Intel Xeon).", "r²SCAN relaxation of the stack in our DFT code, 20 runs (215 atoms): 111 to 250 s each on 16 vCPUs (AMD EPYC, Intel Xeon)."]}